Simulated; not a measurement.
{"formula": "KNaRhF6", "space_group": "P312", "property": "orbital make-up of the electronic states", "method": {"name": "r²SCAN, with Löwdin's projections of the states", "program": "our DFT code", "known_error": "In our tests on 61 crystals, our DFT code and VASP agreed within 0.05 eV on a centre and 1 point on a share nine times in ten, but another choice of orbitals often changes a share by 10 to 60% of itself, and typically moves a centre by 0.1 eV, or by 0.3 for an early metal's d and 0.7 for a metal's p."}, "notes": ["Our DFT code projects the states on free atoms' orbitals, made orthogonal by Löwdin's method, and our own script averages over energy, so counts and shares are approximate.", "A shell's centre is the mean energy of the middle 80% of its filled states, over all its element's atoms, and its marks are the means around their 10% and 90% points. Its count includes its share of the bonds, so a formally empty shell has one too.", "What a shell has below the lowest energy that is counted, as in the 2s bands of N, O and F, is left out, so its count can be short.", "Energies are from the valence-band top, and states are counted down to −12 eV, or −17 for K 3p. A shell may have gaps between its marks, so its centre is a mean and needn't be a level. Weight in a distant band can pull a mark far out, and the centre too.", "The shares of the highest filled and the lowest empty state are means over any states that are degenerate with them. Those within 0.3 eV can differ, since a flatter band nearby can outweigh that state.", "The rest of the states lies in shells that aren't named, such as most elements' outer s, or in no orbital, as between the atoms. Most metals' empty p shells aren't projected on, so their neighbours' counts and shares take in part of that weight.", "The remaining notes are on the crystal's structure and ground state.", "r²SCAN can choose the wrong magnetic order, or give one to a crystal that really has none."], "caution": "The crystal's structure or ground state is in some doubt; see the notes after the results.", "values": {"filled_shells": {"K 3p": {"electrons_per_atom": 6.0, "centre_eV": -10.96, "lower_mark_eV": -11.0, "upper_mark_eV": -10.9}, "Rh 4d": {"electrons_per_atom": 6.6, "centre_eV": -3.28, "lower_mark_eV": -6.1, "upper_mark_eV": 0.0}, "F 2p": {"electrons_per_atom": 5.6, "centre_eV": -3.52, "lower_mark_eV": -5.5, "upper_mark_eV": -2.1}}, "shares_within_0.3_eV_of_the_valence_band_top_percent": {"Rh 4d": 62, "F 2p": 36, "the rest": 2}, "shares_within_0.3_eV_of_the_conduction_band_bottom_percent": {"Rh 4d": 68, "F 2p": 30, "the rest": 2}, "shares_of_the_highest_filled_state_percent": {"Rh 4d": 61, "F 2p": 37, "the rest": 1}, "shares_of_the_lowest_empty_state_percent": {"Rh 4d": 69, "F 2p": 29, "the rest": 2}}, "structure": {"cell": {"a": 5.635, "c": 5.483}, "sites": [["K", "1a", 0, 0, 0], ["Na", "1d", "1/3", "2/3", 0.5], ["Rh", "1f", "2/3", "1/3", 0.5], ["F", "6l", 0.3892, 0.0492, 0.6984]], "relaxed_in": "r²SCAN", "starting_structure": "a calculated one from the Alexandria database"}, "ground_state": {"method": "r²SCAN", "program": "our DFT code", "energy_above_hull_meV_per_atom": 21, "magnetic_order": "antiferromagnetic", "kind_of_order_is_decided_in_this_method": false}, "notes_on_the_results": {"notes": ["The highest energy at which K 3p holds most of the states is −10.90 eV, and the next band begins 4.70 eV above that.", "The remaining notes are on the crystal's structure and ground state.", "The magnetic order is undecided, since the lowest states are too close to rank with confidence.", "The gap depends on the order: in r²SCAN and on the same k-points, another state, with a net moment of 1.0 μB per formula unit, has a gap that is 0.11 eV narrower.", "Without a U, the gap in r²SCAN of a compound with moments on an open d shell can be several times too narrow.", "The ground state leaves out spin–orbit coupling, which is strong on Rh, and can change or remove the moments, and with them the order and any gap."]}, "run_times": {"this_property": ["Our DFT code, r²SCAN single point with density of states (18 atoms, 96 k-points, 704-point k-mesh for the density of states, spin-polarised): 3.4 min on 16 vCPUs (Intel Xeon)."]}}